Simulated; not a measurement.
{"formula": "Nb6MoPt", "space_group": "Pm-3", "property": "plasma frequency and Fermi velocity", "method": {"name": "r²SCAN", "program": "The DFT code and BoltzTraP2 26.3.1", "known_error": "In our tests on 28 metals, its plasma frequencies missed the measured ones by 13% in the median and were mostly too high, most of all in the magnets Fe and FeSn, at 1.7 and 2.6 times the measured."}, "notes": ["BoltzTraP2 interpolated the bands from 589 irreducible k-points. The sums over the Fermi surface are at 300 K, without spin–orbit coupling. The plasma frequency is Drude's, unscreened. All electrons are taken to have one mean free path λ, which isn't calculated. Correlations that make electrons heavier are left out."], "structure": {"cell": {"a": 5.19}, "sites": [["Nb", "6f", 0.2478, 0, 0.5], ["Mo", "1a", 0, 0, 0], ["Pt", "1b", 0.5, 0.5, 0.5]], "relaxed_in": "r²SCAN", "starting_structure": "a calculated one from the Alexandria database"}, "values": {"plasma_frequency_eV": 4.22, "rms_fermi_velocity_1e5_m_per_s": 3.47, "resistivity_times_mean_free_path_1e-16_ohm_m2": 10.2}, "ground_state": {"method": "r²SCAN", "program": "dft", "energy_above_hull_meV_per_atom": 42, "magnetic_order": "none"}, "notes_on_the_results": {"notes": ["On their own k-mesh, these sums have 0.99 states per eV and atom at the Fermi level."]}, "run_times": {"this_property": ["r²SCAN single point with band energies, 2 runs (8 atoms, 432 k-points): 13 s (bands at 45 k-points) and 17 s (bands at 90 k-points) on 4 vCPUs (Intel Xeon).", "r²SCAN single point with band energies, 5 runs (8 atoms, 432 k-points): from 10 s (bands at 238 k-points) to 14 s (bands at 320 k-points) on 16 vCPUs (AMD EPYC), summing to 62 s.", "BoltzTraP2, band interpolation and Boltzmann transport, 4 runs (8 atoms, 6 bands): from 3 s (45 irreducible k-points) to 8 s (589 irreducible k-points) on 4 vCPUs (AMD EPYC), summing to 20 s.", "Together these used 20 vCPU-minutes."]}}